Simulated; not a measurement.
{"formula": "MgAl2Se4", "space_group": "I-4", "property": "band gap", "method": {"name": "HSE06, without phonons or spin–orbit coupling, but for the values that name the coupling", "program": "dft", "known_error": "In our tests on 150 semiconductors to which it gave 1 to 4 eV, HSE06 missed the measured gap by 0.3 eV on average, and was up to about 1 eV too narrow in ionic ones."}, "notes": ["The change that spin–orbit coupling makes to the gap is from HSE06 made self-consistent with it.", "In our tests on 16 gaps under 4 eV, HSE06 with the coupling was 0.2 eV narrower than measured on average, and it can be 1 eV narrower in an ionic crystal."], "values": {"band_gap_eV": 3.78, "gap_type": "direct", "valence_top_at": "Γ", "conduction_bottom_at": "Γ", "least_direct_gap_eV": 3.78, "band_gap_with_spin_orbit_eV": 3.65, "least_direct_gap_with_spin_orbit_eV": 3.65}, "structure": {"cell": {"a": 5.733, "c": 10.701}, "sites": [["Mg", "2a", 0, 0, 0], ["Al", "2b", 0, 0, 0.5], ["Al", "2c", 0, 0.5, 0.25], ["Se", "8g", 0.2341, 0.2389, 0.6343]], "relaxed_in": "r²SCAN+rVV10", "starting_structure": "a calculated one from the Alexandria database"}, "ground_state": {"method": "r²SCAN+rVV10", "program": "dft", "energy_above_hull_meV_per_atom": 0, "band_gap_eV": 3.34, "magnetic_order": "none"}, "run_times": {"this_property": ["HSE06 single point with band energies (7 atoms, 32 k-points, bands at 5 k-points): 20 s on 16 vCPUs (AMD EPYC).", "r²SCAN+SOC single point with band energies (7 atoms, 32 k-points, with a search for the band edges over many further k-points): 12 s on 16 vCPUs (AMD EPYC).", "HSE06+SOC single point with band energies (7 atoms, 32 k-points, bands at 2 k-points): 1.8 min on 16 vCPUs (Intel Xeon).", "r²SCAN single point, 2 runs (7 atoms): 10 s (4×4×4 k-mesh) and 12 s (245 k-points) on 4 vCPUs (AMD EPYC).", "r²SCAN single point with band energies, 3 runs (7 atoms, 4×4×4 k-mesh): from 10 s (bands at 6 k-points) to 18 s (bands at 62 k-points) on 4 vCPUs (AMD EPYC), summing to 41 s.", "Together these used 41 vCPU-minutes."]}}